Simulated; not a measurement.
{"formula": "SrAg2SiSe4", "space_group": "I222", "property": "piezoelectric response", "method": {"name": "r²SCAN+rVV10, from the Berry phases and stresses of strained cells, the Born charges and the vibrations at Γ, at 0 K, with the response to a field in r²SCAN", "program": "dft", "known_error": "In our tests of r²SCAN on three crystals like wurtzite, d₃₃ was 2 to 20% from the measured one, and a soft crystal's coefficients, or those whose electrons' and atoms' parts largely cancel, can be much further off."}, "notes": ["The coefficients are the independent ones of one domain, in Voigt's notation, with x along a and y in the plane of a and b. e is for a held strain, and d for a free crystal. Both change sign in the inverted crystal.", "The remaining notes are on the crystal's structure and ground state.", "r²SCAN+rVV10 puts Cu's and Ag's filled d levels too high, so such a compound's gap is typically 0.6 to 1.1 eV too narrow, and can close."], "caution": "Some of these results are doubtful; see the notes after them.", "structure": {"cell": {"a": 7.057, "b": 7.105, "c": 7.842}, "sites": [["Ag", "4i", 0, 0, 0.3091], ["Sr", "2b", 0.5, 0, 0], ["Si", "2d", 0, 0.5, 0], ["Se", "8k", 0.1868, 0.3097, 0.1624]], "relaxed_in": "r²SCAN+rVV10", "starting_structure": "a calculated one, made by putting other elements into a structure from the Materials Project or the Crystallography Open Database and relaxing it with the learned potential PET-OMat"}, "values": {"largest_longitudinal_e_C_per_m2": 0.02, "largest_longitudinal_d_pC_per_N": 0.7, "largest_shear_d_pC_per_N": 5.3, "size_of_hydrostatic_d_pC_per_N": 0.0, "largest_longitudinal_g_mV_m_per_N": 6.2, "largest_thickness_coupling_k2_percent": 0.0, "largest_shear_thickness_coupling_k2_percent": 0.1, "largest_clamped_film_e31f_C_per_m2": 0.1, "largest_harvesting_figure_GPa": 0.08, "e_C_per_m2": {"e14": 0.1, "e25": -0.01, "e36": -0.03}, "d_pC_per_N": {"d14": 5.3, "d25": -0.3, "d36": -1.3}, "elastic_constants_GPa": {"C11": 102, "C12": 47.2, "C13": 37.3, "C22": 55.8, "C23": 32.2, "C33": 55.0, "C44": 18.4, "C55": 18.5, "C66": 20.0}}, "ground_state": {"method": "r²SCAN+rVV10", "program": "dft", "energy_above_hull_meV_per_atom": 0, "magnetic_order": "none"}, "notes_on_the_results": {"notes": ["The longitudinal e is largest in size along (x, y, z) = (0.58, 0.58, 0.58), at +0.02 C/m². Of that, +0.33 comes from the electrons with the atoms held, and −0.31 from the atoms' shifts.", "A plate's most nearly longitudinal thickness vibration has a coupling k² of under 0.1%, however the plate is cut. A shear thickness vibration's k² is up to 0.1%, with the normal along (x, y, z) = (0.71, 0.71, 0.00). Its motion is along (x, y, z) = (0.00, 0.00, 1.00), with an e of 0.05 C/m² in size and a stiffness at zero field of 18.5 GPa. The static permittivity along that normal is 13.8.", "In a film that its substrate holds in the plane, the transverse coefficient e₃₁,f, which is the charge on its faces for a stretch in the plane, is up to 0.10 C/m² in size, with the film's normal along a. With that normal, e₃₁,f is −0.10 C/m² for a stretch along (x, y, z) = (0.00, 0.71, −0.71), against +0.10 for one across that. Of the −0.10, −0.35 comes from the electrons with the atoms held, and +0.25 from the atoms' shifts, to which the vibration at 405 cm⁻¹ (82% Si and 18% Se, by kinetic energy) gives +0.24. The harvesting figure e₃₁,f²/ε is up to 0.08 GPa, with the normal along a, where the film's relative permittivity is 12.9.", "In size, the largest longitudinal d is 0.7 pC/N, along (x, y, z) = (0.58, 0.58, 0.58). The largest voltage coefficient g of a plate with electrodes on its faces, which is d over the free crystal's permittivity, both along its normal, is 6.2 mV m/N, along (x, y, z) = (0.56, 0.56, 0.61). The largest shear coefficient of any cut is 5.3 pC/N in size, with the field along a, and the shear in the plane normal to the field. The crystal isn't polar, so an equal pressure on all sides gives no polarisation.", "The electrons' and the atoms' parts largely cancel, so e and the figures that follow from it are rough."]}, "run_times": {"this_property": ["r²SCAN+rVV10 finite-difference Γ-point phonons with their ground state (8 atoms, 108 k-points): 57 s on 16 vCPUs (AMD EPYC).", "r²SCAN DFPT permittivity and Born charges with their ground state (8 atoms, 108 k-points, 500-point k-mesh for the density and further k-points of its own for the field's response): 49 s on 16 vCPUs (AMD EPYC).", "r²SCAN+rVV10 single point with Berry-phase polarisation (8 atoms, 7×7×7 k-mesh): 30 s on 4 vCPUs (AMD EPYC).", "r²SCAN+rVV10 single point with Berry-phase polarisation, 6 runs (8 atoms, 7×7×7 k-mesh): 17 to 18 s each on 16 vCPUs (AMD EPYC), summing to 1.7 min.", "Together these used 58 vCPU-minutes."]}}